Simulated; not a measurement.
{"formula": "LiCoMnO4", "space_group": "Imma", "property": "electric field gradients and quadrupole couplings", "method": {"name": "r²SCAN+U (U = 2.3 eV on Co and 1.7 eV on Mn)", "program": "dft", "known_error": "In our tests on 74 crystals, none a known magnet or with a U, 83 quadrupole couplings lay typically 10% from the measured ones, but small ones can be far off, and in four salts with nearly degenerate d orbitals Fe's Mössbauer splittings were mostly 1.6 to 3 times too large."}, "notes": ["The gradients are for atoms at rest. Vzz is the tensor's principal value of largest size. A coupling is the size of eQVzz/h, for the isotope's tabulated quadrupole moment Q (Stone, IAEA, INDC(NDS)-0833, 2021). A site's number counts its element's sites in the structure's order.", "The gradients are those of the magnetic state, whose order, uneven filling of the orbitals or slight distortion can give a site a gradient or an asymmetry that the structure's symmetry forbids. Where it makes a site's atoms differ, the largest is given. An NQR line leaves out the hyperfine field of that order, which would split it.", "The remaining notes are on the crystal's structure and ground state.", "In our tests on oxides, the gap in r²SCAN with a U missed measured ones by 0.5 eV on average, and was about as often too wide as too narrow.", "r²SCAN+U can choose the wrong magnetic order, or give one to a crystal that really has none."], "caution": "The crystal's structure or ground state is in some doubt; see the notes after the results.", "structure": {"cell": {"a": 5.684, "b": 5.709, "c": 7.999}, "sites": [["Li", "4e", 0, 0.25, 0.6286], ["Co", "4c", 0.25, 0.25, 0.25], ["Mn", "4a", 0, 0, 0], ["O", "8h", 0, 0.0269, 0.236], ["O", "8i", 0.2231, 0.25, 0.0105]], "relaxed_in": "r²SCAN+U (U = 2.3 eV on Co and 1.7 eV on Mn)", "starting_structure": "a calculated one from the Open Quantum Materials Database"}, "values": {"sites": {"Li": {"Vzz_1e21_V_per_m2": -0.035, "asymmetry": 0.3, "isotope": "7Li", "quadrupole_coupling_size_MHz": 0.034, "highest_NQR_line_MHz": 0.017}, "Co": {"Vzz_1e21_V_per_m2": 1.93, "asymmetry": 0.07, "Vzz_axis": "at 74° to its shortest bond (to O)", "isotope": "59Co", "quadrupole_coupling_size_MHz": 19.6, "highest_NQR_line_MHz": 4.19}, "Mn": {"Vzz_1e21_V_per_m2": -3.18, "asymmetry": 0.45, "isotope": "55Mn", "quadrupole_coupling_size_MHz": 25.4, "highest_NQR_line_MHz": 7.34}, "O1": {"Vzz_1e21_V_per_m2": -3.77, "asymmetry": 0.13, "isotope": "17O", "quadrupole_coupling_size_MHz": 2.33, "highest_NQR_line_MHz": 0.698}, "O2": {"Vzz_1e21_V_per_m2": -3.49, "asymmetry": 0.17, "isotope": "17O", "quadrupole_coupling_size_MHz": 2.16, "highest_NQR_line_MHz": 0.645}}}, "ground_state": {"method": "r²SCAN+U", "program": "dft", "energy_above_hull_meV_per_atom": 0, "magnetic_order": "antiferromagnetic"}, "notes_on_the_results": {"notes": ["Among the atoms of Co, Vzz lies along 2 different directions.", "By Löwdin's projections, Co's d orbitals hold 7.28 electrons, and dxy + dx²−y² − (dxz + dyz)/2 − dz² is +0.07, with z along the axis of Vzz. These counts move charge from anions to cations, so they compare only between sites with like neighbours, and to about 0.03 electron. A positive imbalance makes Vzz more positive, but uneven p orbitals, which aren't counted, often outweigh it.", "The remaining notes are on the crystal's structure and ground state.", "The crystal's relaxation began in space group C2/c with 14 atoms in the primitive cell, and ended within 0.03 Å of the higher symmetry of space group Imma.", "Learned potentials relaxed some other structures of this formula and put them higher, and DFT didn't calculate them, so one may still be lower."]}, "run_times": {"this_property": ["r²SCAN+U single point with electric field gradients (28 atoms, 150 k-points, spin-polarised): 40 s on 16 vCPUs (Intel Xeon).", "r²SCAN+U single point (28 atoms, 150 k-points, spin-polarised): 43 s on 16 vCPUs (Intel Xeon).", "Together these used 22 vCPU-minutes."]}}